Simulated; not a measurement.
{"formula": "TlAg(BF4)2", "space_group": "R-3", "property": "effective masses", "method": {"name": "r²SCAN without spin–orbit coupling or phonons, as the bare bands' conductivity masses, averaged over each edge's carriers at 300 K", "program": "The DFT code and BoltzTraP2 26.3.1"}, "notes": ["A carrier's mass is the harmonic mean over directions.", "The distance to the next band is the least at one k-point, among the states within 0.1 eV of the edge.", "A density-of-states mass gives the effective density of states at 300 K, and can lie under the conductivity mass where a band isn't parabolic.", "Spin–orbit coupling on its heavy atoms can change the masses markedly.", "Values are capped at 50 mₑ. A heavier mass is only rough, and the interpolation's noise can make it far too light.", "Coordinates of k are in the reciprocal axes of the conventional cell.", "The remaining notes are on the crystal's structure and ground state.", "r²SCAN puts Cu's and Ag's filled d levels too high, so such a compound's gap is typically 1 to 2 eV too narrow, and can close.", "With spin–orbit coupling a gap in r²SCAN is usually too narrow, so it needn't be nearer the real one than the gap without."], "caution": "Some of these results are doubtful; see the notes after them.", "structure": {"cell": {"a": 5.096, "c": 23.097}, "sites": [["Tl", "3a", 0, 0, 0], ["Ag", "3b", 0, 0, 0.5], ["B", "6c", 0, 0, 0.2486], ["F", "6c", 0, 0, 0.3096], ["F", "18f", 0.0345, 0.2757, 0.7711]], "relaxed_in": "r²SCAN", "starting_structure": "a calculated one from the Alexandria database"}, "values": {"electron_mass_mₑ": 0.79, "electron_masses_by_direction_mₑ": {"in the ab plane": 0.82, "along c": 0.72}, "electron_density_of_states_mass_mₑ": 0.77, "effective_density_of_conduction_states_at_300_K_per_cm3": 1.7e+19, "conduction_bottom_at": "zone-boundary point k = (0, 0, 1.5)", "distance_to_the_next_conduction_band_eV": 2.34, "hole_mass_mₑ": "over 50", "hole_masses_by_direction_mₑ": {"in the ab plane": "over 50", "along c": "over 50"}, "hole_density_of_states_mass_mₑ": 44, "effective_density_of_valence_states_at_300_K_per_cm3": 7.4e+21, "valence_top_at": "zone-boundary point k = (0, 0.5, 1)", "distance_to_the_next_valence_band_eV": 0.0}, "ground_state": {"method": "r²SCAN", "program": "dft", "energy_above_hull_meV_per_atom": 13, "magnetic_order": "none"}, "notes_on_the_results": {"notes": ["Holes, whose edge lies at the zone-boundary point k = (0, 0.5, 1): 140 mₑ in the ab plane and 180 along c, with a harmonic mean of 150. Their density-of-states mass, with all bands and valleys, is 44.4 mₑ. At the edge's own wavevector, the next band lies 0.05 eV lower. Among the states within 0.1 eV of the edge, that vertical distance falls to zero.", "A check of the slopes at some points suggests that the interpolation makes the holes about 13% too heavy."], "on_the_method": {"known_error": "We have no test on bands as narrow as its holes', whose masses depend strongly on the functional, and whose real carriers often hop as small polarons."}}, "run_times": {"this_property": ["r²SCAN single point with band energies, 2 runs (12 atoms, 64 k-points): 19 s (bands at 48 k-points) and 21 s (bands at 56 k-points) on 4 vCPUs (Intel Xeon).", "r²SCAN single point with band energies, 3 runs (12 atoms, 64 k-points): from 5 s to 17 s (both of those: bands at 320 k-points) on 16 vCPUs, summing to 28 s.", "BoltzTraP2, band interpolation and Boltzmann transport (12 atoms, 3 bands, 166 irreducible k-points): 5 s on 4 vCPUs (AMD EPYC).", "Together these used 10 vCPU-minutes."]}}